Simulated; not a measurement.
{"formula": "Co6GaAl5", "space_group": "Cmmm", "property": "relaxed structure and formation energy", "method": {"name": "r²SCAN", "program": "dft", "known_error": "On magnetic metals in our tests, it missed measured formation enthalpies by 0.08 eV per atom and volumes by 2% on average. Its competing phases and elements may have used one too. Put on one zero, their energies agreed within 0.13 meV per atom in nine of ten, but about one magnetic run in fifty ended in another state."}, "notes": ["A learned potential took the relaxation's first steps, and DFT finished it. No distortion of lower symmetry was looked for, except any that an order of spins or orbitals brings, so the crystal may be unstable against one.", "The hull is built from a list of measured and predicted phases of these elements, in the same method. Most of those were relaxed by a learned potential and then loosely by DFT, which in a few left the potential's cell as it was.", "In our tests the cohesive energies of 22 transition metals missed by 0.4 eV per atom on average, and a compound carries its elements' errors in proportion.", "The states at the Fermi level are averaged over about 0.1 eV.", "A label such as Co1 counts that element's sites, in the structure's order.", "The formation energy is relative to ferromagnetic fcc Co (lower in r²SCAN than its usual form), α-Ga and fcc Al.", "Our list of phases has no other structure of this formula, so none was compared.", "r²SCAN puts the magnetic metals Cr, Fe and Co too low in energy beside many of their compounds, so one that has been made can seem unstable, most of all where that element is among its competing phases. In our tests, the formation energies of CoSb, Co₂P, Zr₂Co, HfCo₂, FeGe, FeSi and Cr₃Si lay about 0.1 to 0.2 eV per atom above measured ones, but those of Pt's alloys with Cr or Fe (CrPt₃, FePt, FePt₃ and Fe₃Pt) lay about as far below.", "r²SCAN can give a metal moments that are too large, or that the real one lacks, and can choose the wrong order."], "caution": "Some of these results are doubtful; see the notes after them.", "structure": {"cell": {"a": 4.032, "b": 12.099, "c": 5.622}, "sites": [["Co", "4k", 0, 0, 0.2498], ["Co", "8n", 0, 0.3334, 0.2501], ["Ga", "2b", 0.5, 0, 0], ["Al", "2c", 0.5, 0, 0.5], ["Al", "4i", 0, 0.1678, 0], ["Al", "4j", 0, 0.1669, 0.5]], "relaxed_in": "r²SCAN", "before_relaxation": {"source": "a calculated one from the Alexandria database", "space_group": "Cmmm", "cell": {"a": 4.037, "b": 12.113, "c": 5.72}, "sites": [["Co", "4k", 0, 0, 0.2501], ["Co", "8n", 0, 0.3334, 0.2504], ["Ga", "2b", 0.5, 0, 0], ["Al", "2c", 0.5, 0, 0.5], ["Al", "4i", 0, 0.1679, 0], ["Al", "4j", 0, 0.1668, 0.5]]}}, "values": {"formation_energy_eV_per_atom": -0.48, "energy_above_hull_meV_per_atom": 0, "cohesive_energy_eV_per_atom": 4.58, "band_gap_eV": 0.0, "states_at_fermi_level_per_eV_per_atom": 0.19, "unenhanced_sommerfeld_coefficient_mJ_per_K2_per_mol_of_atoms": 0.45, "density_g_per_cm3": 6.76, "volume_Å3_per_atom": 11.43, "magnetic_order": "antiferromagnetic", "kind_of_order_is_decided_in_this_method": true, "net_moment_μB_per_formula_unit": 0.0, "dimensions_of_bonding": 3, "is_polar": false, "nearest_neighbours_Å": {"Co–Al": 2.45, "Co–Ga": 2.46}, "neighbours": {"Co1": "2 Ga at 2.46 Å, 6 Al (4 at 2.46 and 2 at 2.47 Å) and 6 Co (2 at 2.81 and 4 at 2.85 Å)", "Co2": "7 Al (1 at 2.45 and 6 at 2.46 Å), 1 Ga at 2.46 Å and 6 Co (2 at 2.81 and 4 at 2.85 Å)", "Ga": "8 Co at 2.46 Å and 6 Al (2 at 2.81 and 4 at 2.86 Å)", "Al1": "8 Co at 2.46 Å, 2 Ga at 2.81 Å and 4 Al at 2.85 Å", "Al2": "8 Co (2 at 2.45, 4 at 2.46 and 2 at 2.47 Å), 4 Al (2 at 2.81 and 2 at 2.83 Å) and 2 Ga at 2.86 Å", "Al3": "8 Co at 2.46 Å and 6 Al (2 at 2.81 and 4 at 2.85 Å)"}, "lowest_mixture_of_other_formulas": [{"formula": "CoAl", "space_group": "Pm-3m", "share_of_atoms": 0.667, "formation_energy_eV_per_atom": -0.537, "structure_is_from": "the Materials Project"}, {"formula": "Co2GaAl", "space_group": "P4/mmm", "share_of_atoms": 0.333, "formation_energy_eV_per_atom": -0.365, "structure_is_from": "the Materials Project"}], "energy_above_that_mixture_meV_per_atom": 0}, "notes_on_the_results": {"notes": ["The relaxed crystal is itself among the listed phases, one from Alexandria.", "In its magnetic order, a distortion strains the crystal by up to 1.5%, which is averaged out in the structure that is given."]}, "run_times": {"relaxation_and_ground_state": ["The learned potential PET-OMat, first guess at the structure, which DFT may not use (12 atoms): 8 s on 4 vCPUs (Intel Xeon).", "r²SCAN single point, 7 runs (12 atoms, spin-polarised): from 47 s (72 k-points) to 6.0 min (216 k-points, light settings) on 4 vCPUs (AMD EPYC), summing to 18 min.", "r²SCAN single point, 14 runs (spin-polarised): from 30 s (24 atoms, 150 k-points, light settings) to 3.9 min (24 atoms, 210 k-points, light settings) on 16 vCPUs (AMD EPYC), summing to 24 min.", "r²SCAN relaxation (12 atoms, 270 k-points, spin-polarised, 5 steps): 2.1 min on 16 vCPUs (AMD EPYC).", "r²SCAN single point, 4 runs (12 atoms, 216 k-points, light settings): from 10 s to 28 s (spin-polarised) on 4 vCPUs (AMD EPYC), summing to 83 s.", "r²SCAN single point, 21 runs (spin-polarised): from 9 s (24 atoms, 108 k-points, light settings) to 55 s (24 atoms, 400 k-points) on 16 vCPUs (AMD EPYC), summing to 7.0 min.", "r²SCAN relaxation, 6 runs (spin-polarised): from 18 s (12 atoms, 320 k-points, 6 steps) to 39 s (12 atoms, 800 k-points, 4 steps) on 16 vCPUs (AMD EPYC), summing to 2.8 min.", "r²SCAN single point with band energies (24 atoms, 336 k-points, bands at 256 k-points, spin-polarised): 61 s on 16 vCPUs (AMD EPYC).", "Together these used 11 vCPU-hours."]}}